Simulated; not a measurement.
{"title": "Infrared bands before and after a step. Next cycle's ligand exchange, on α-cristobalite SiO₂(101) with 4.9 single silanols per nm²: first MgCp₂ binds at O–H and loses Cp as CpH; then H₂O replaces the grafted group's Cp with OH, releasing CpH; and in this step Hf(NMe₂)₄ binds at the grafted group's O–H and loses NMe₂ as HNMe₂", "sort": "next cycle's ligand exchange", "process": "Steps of this sort occur in a precursor's half-cycle of atomic layer deposition. These molecules and this surface are one of many combinations that were calculated for comparison, and need not be a working process.", "notation": "A star marks what is bound to the surface. The atoms before a grafted atom count the surface's hydrogens that its ligands have taken, and it may be bonded to more. Cp is cyclopentadienyl and NMe₂ is dimethylamido.", "surface": "α-cristobalite SiO₂(101) with 4.9 single silanols per nm², carrying the product of O–H* + MgCp₂ → O–Mg(C₅H₅)* + CpH, and then of O–Mg(C₅H₅)* + H₂O → O–Mg(OH)* + CpH. Its Mg atom is bonded to two O and one OH of the face's own", "molecules": ["MgCp₂, bis(cyclopentadienyl)magnesium", "H₂O, water", "Hf(NMe₂)₄, tetrakis(dimethylamido)hafnium (TDMAH)", "HNMe₂, dimethylamine"], "series": [{"series": "on α-cristobalite SiO₂(101) with 4.9 single silanols per nm²: first MgCp₂ binds at O–H and loses Cp as CpH; then H₂O replaces the grafted group's Cp with OH, releasing CpH; and in this step M(NMe₂)₄ binds at the grafted group's O–H and loses NMe₂ as HNMe₂", "what_changes": "the central atom M", "here": "Hf"}, {"series": "on α-cristobalite SiO₂(101) with 4.9 single silanols per nm²: first MgCp₂ binds at O–H and loses Cp as CpH; then H₂O replaces the grafted group's Cp with OH, releasing CpH; and in this step HfL₄ binds at the grafted group's O–H and loses L as HL", "what_changes": "the ligand L", "here": "NMe₂"}, {"series": "on α-cristobalite SiO₂(101) with 4.9 single silanols per nm², at a grafted M–OH: Hf(NMe₂)₄ binds at O–H and loses NMe₂ as HNMe₂", "what_changes": "the hydroxide or amide that is grafted beneath", "here": "Mg(OH)"}], "method": {"structures": "The slab was cut from the bulk crystal, with two sheets of tetrahedra. Its lowest layers are held at the bulk's places, and their cut bonds are capped with H. Its top was annealed with the learned potential PET-MAD-S 1.6, and r²SCAN+rVV10 then chose among several forms. The cell has r²SCAN+rVV10's own lattice constants. A learned potential (or in a few steps a rule) proposed the step's product, and r²SCAN+rVV10 in our DFT code relaxed it and the surface before the step. Lower forms may exist. The periodic cell is 12.86 by 12.86 Å at 99°, with about 10 Å of vacuum along z. For this record each method relaxed all but the 40 held atoms again, in that same cell, by our quasi-Newton optimiser on VASP's forces, to 0.015 eV/Å unless a doubt says otherwise.", "dft": "Plane-wave PAW DFT in VASP 6.6.1, with a cutoff of 520 eV, the Γ point alone, Gaussian smearing of 0.01 eV, a dipole correction, and no spin unless a note says so. A value is r²SCAN+rVV10's unless it names another method.", "vibrations": "Each method's force constants are from central differences of its forces, at ±0.03 Å, or ±0.015 Å for an H on C, N, O, F or another H. Only the atoms whose positions are listed move: the added and the reacting groups, some other groups whose bond to H the step stretches, shortens or turns, and some of the atoms that hold them. The others are held in place, and atoms that a translation of the slab relates share their constants.", "bands": "A band gathers nearby modes with one assignment, and gives their summed intensity and their mean wavenumber, weighted by the intensities of r²SCAN+rVV10's modes. Another method's modes, and those with every moving H replaced by D, are matched by overlap, and left out where that is poor. Modes under 300 cm⁻¹ aren't given, nor the slab's own, nor most that are dark because like groups move out of phase. A band's coupling is the kinetic energy that the held neighbours would have as free masses, as a share of its own. It's stated from 4%, where the band is less sure, and the band is left out from 8%, or from 30% for a ligand's own motion. Some that are given still lie among the slab's own phonons, and would mix with them.", "assignments": "Our code makes the assignments, by each bond's share of the potential energy and the bends' kinetic energies. Shares are rough for bends, and for bonds in a ring or a bridge, so a name with a share under half is unsure too. “On” lists a group's bonded neighbours, and a dash says nothing of a bond's order. Symmetric and antisymmetric compare a bridge's bonds to like atoms, and otherwise the like bonds of the atom that is named first. A skeletal bend changes the directions of the named atom's bonds to heavy atoms. Its share is scaled down above 1100 cm⁻¹, where such motion is mostly recoil. A group is called hydrogen-bonded if its H points towards a C, N, O or F within 2.2 Å, and weakly so within 2.6 Å. Those limits are 2.3 and 2.9 Å for a heavier chalcogen or halogen, and 1.8 and 2.05 Å for a hydride. A force constant is the Cartesian one between the bond's two atoms, along the bond, and not a valence one.", "intensities": "An intensity is the usual double-harmonic one, per mole of cells, for only the named directions of the field. The normal one is from the slope of the whole cell's dipole, so it includes the slab's screening, and is that for a field in the vacuum. That slope is found from the forces in fields of ±0.1 V/Å in PBEsol, and otherwise from the displacements. The in-plane one sums both directions, from PBEsol's Born charges by perturbation theory, with no dipole correction. These are rough on so few k-points, and what their sum misses zero by is taken off the slab's own heavy atoms. ", "anharmonicity": "“With anharmonicity” is an estimate for stretches of H, which takes each bond as a Morse oscillator whose exponent is from DFT's forces at ±0.06 Å, with one exponent for all of a carbon's H. It's rough for hydrogen-bonded groups."}, "known_errors": ["Against 27 measured bands of groups on oxides and nitrides, mostly as powders or films, r²SCAN+rVV10's wavenumbers (with anharmonicity for stretches of H, and otherwise harmonic) are a median 1.5% off, or 27 cm⁻¹, with 11 too high. 25 are within 6%, and the worst is 9% off. Of 24 differences of 20 cm⁻¹ or more between like bands, 19 have the right sign, and their median error is 60%. 2 more measured bands couldn't be matched with a calculated one. 1 hadn't finished, and couldn't turn the verdict. That missed our marks, which were a median of 2.5%, nine in ten within 6%, four signs in five, and differences to 50%.", "Intensities weren't checked on surfaces. In 21 measured bands of 8 small gases, r²SCAN+rVV10's are a median 18% off, and lie between 0.7 and 1.6 times the measured ones, which are themselves unsure by 10 to 20%.", "The former's intensities of over 10 km/mol changed by a median of under 1% (at most 87%).", "The former's intensities of over 10 km/mol changed by a median 3% (at most 25%).", "Wavenumbers are unscaled, and are for this one structure at rest, with its periodic images moving in phase. Overtones, Fermi resonances, line widths, temperature, other conformers and sites, and coupling to groups that are held are all left out."], "before_the_step": {"moving_atoms": "MgSi₅H₄O₆", "modes_given": "14 of 48", "strongest_left_out_for_their_coupling": ["torsion of OH on Si", "skeletal bend at Si on four O", "symmetric Mg–O stretch of O on Mg and Si", "rock of OH₂ on Mg", "wag of OH₂ on Mg", "skeletal bend at Mg on four O"], "positions_Å": "Si54 4.50 0.40 10.00; Si74 3.18 -2.02 11.17; Si76 -0.49 1.12 11.15; O78 5.58 0.30 11.28; Si81 7.04 -0.43 11.47; Si82 3.33 2.75 11.55; O98 3.39 -1.35 12.59; O100 -0.21 1.77 12.62; H103 0.72 1.76 12.90; O104 7.00 -1.20 12.92; O105 3.21 1.94 12.91; H108 5.89 0.98 14.95; Mg111 4.07 0.29 13.12; O112 5.49 0.22 14.51; H113 6.92 -2.17 12.90; H114 6.22 -0.35 14.16"}, "after_the_step": {"moving_atoms": "HfMgSi₄C₆H₂₁N₃O₆", "modes_given": "69 of 126", "strongest_left_out_for_their_coupling": ["Mg–O stretch of O on Hf and Mg", "torsion of OH on Si", "Mg–O stretch of OH on Mg and Si", "torsion of CH₃ on N", "skeletal bend at Mg on N and three O", "Mg–N stretch of N on two C, Hf and Mg"]}, "difference_spectrum": {"about": "r²SCAN+rVV10's harmonic spectrum of the moving groups alone, after the step less before, for a field along the normal, with Gaussian lines 20 cm⁻¹ wide at half height. These are its largest peaks above 950 cm⁻¹ that come from the bands given, each as the km/mol of one line of the same height. A band that only shifts makes a loss beside a gain, though one of the two can be too low or too weak to be listed. Gases aren't included. Nor are any groups that were held, whose intensities can change by as much or more, as an adsorbate screens or turns them.", "peaks": [{"per_cm": 3831, "mostly": "free O–H stretch of hydrogen-bonded OH₂ on Mg"}, {"per_cm": 3255, "mostly": "O–H stretch of hydrogen-bonded OH₂ on Mg"}, {"per_cm": 2983, "gain": 54, "mostly": "antisymmetric C–H stretch of CH₃ on N"}, {"per_cm": 2936, "gain": 130, "mostly": "symmetric C–H stretch of CH₃ on N"}, {"per_cm": 2782, "mostly": "O–H stretch of hydrogen-bonded OH on Si"}, {"per_cm": 1179, "mostly": "antisymmetric N–C stretch of CH₃ on N"}, {"per_cm": 1116, "mostly": "Si–O stretch of O on Mg and Si"}, {"per_cm": 1098, "mostly": "Si–O stretch of O on Mg and Si"}, {"per_cm": 1054, "mostly": "Si–O stretch of O on Mg and Si"}, {"per_cm": 1032, "mostly": "bend of OH on Mg and Si"}, {"per_cm": 998, "mostly": "Si–O stretch of OH on Si"}, {"per_cm": 964, "mostly": "symmetric N–C stretch of CH₃ on N"}], "held_groups": "By PBEsol's forces in fields of ±0.1 V/Å, and with each bond as a local mode, the held bonds' stretches' summed normal intensity goes from 22 to 14 km/mol for 4 O–H."}, "run_times": ["r²SCAN+rVV10 relaxation in VASP, after a rough warm-up in PBEsol, 2 runs (114 to 141 atoms): 872 to 2,521 s each on 32 vCPUs (AMD EPYC, Intel Xeon).", "r²SCAN+rVV10 force constants and dipole derivatives by finite differences in VASP, after a rough warm-up in PBEsol, 24 runs (114 to 141 atoms): 1,140 to 15,516 s each on 32 vCPUs (AMD EPYC, Intel Xeon).", "rev-vdW-DF2 relaxation in VASP, after a rough warm-up in PBEsol, 2 runs (114 to 141 atoms): 1,578 to 4,608 s each on 16 vCPUs (Intel Xeon).", "rev-vdW-DF2 force constants and dipole derivatives by finite differences in VASP, after a rough warm-up in PBEsol, 18 runs (114 to 141 atoms): 1,318 to 12,771 s each on 16 vCPUs (AMD EPYC, Intel Xeon).", "PBEsol relaxation in VASP, after a rough warm-up in PBEsol, 2 runs (114 to 141 atoms): 866 to 4,787 s each on 16 vCPUs (AMD EPYC).", "PBEsol force constants and dipole derivatives by finite differences in VASP, after a rough warm-up in PBEsol, 18 runs (114 to 141 atoms): 401 to 5,381 s each on 16 vCPUs (AMD EPYC, Intel Xeon).", "PBEsol Born charges by perturbation theory in VASP, after a rough warm-up in PBEsol, 2 runs (114 to 141 atoms): 2,162 to 5,123 s each on 16 vCPUs (AMD EPYC).", "PBEsol forces in two fields along the normal in VASP, after a rough warm-up in PBEsol, 2 runs (114 to 141 atoms): 318 to 528 s each on 16 vCPUs (AMD EPYC)."]}